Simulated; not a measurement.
{"title": "A matched pair for the selective deposition of Ru: RuO₄, with no inhibitor, on Ru(0001) and on dried SiO₂", "precursor": "RuO₄ [ruthenium tetroxide]", "co-reactant": "H₂ [hydrogen]", "series": ["Selective deposition: each precursor, with no inhibitor, on two surfaces. The first is bare Ru(0001), and the second is dried amorphous SiO₂, with strained, exposed Si and 1.4 free OH per nm²", "Selective deposition: RuO₄ [ruthenium tetroxide], with no inhibitor, on two surfaces. The first is bare Ru(0001), and the second is each member in turn"], "method": "Plane-wave PAW DFT, on periodic slabs. Learned potentials quenched any glass and proposed the poses and paths, and r²SCAN+rVV10 refined the lowest, so it gives the structures, bond lengths and charges. The other functionals' energies are single points on those structures, with hybrids only where the slab has a gap. A lower pose or path may exist, and only a few sorts of first reaction were searched.", "known_errors": "Such calculations failed our test of whether they predict a measured selectivity. A kinetic rule, which we fixed beforehand, turned their energies into a call of growth on one surface, on the other, or with no selectivity. It was right for 22 of 50 published cases (44%), where always saying “no selectivity” is right for 25. Of the 25 selective cases it got 6 and had 3 backwards, and it called 9 of the other 25 selective. Where all the functionals agreed it was right for 19 of 38. On 24 further cases it got 11, as does that same guess. This tests the slabs, the energies and that rule together, and says nothing of any one energy's accuracy. The simpler comparisons of rates that are given here weren't tested themselves, and neither they nor the methods' agreement should be read as a forecast of whether or where a film grows. Each surface is one small, ideal patch, which is taken to stay as it is. A rate is that of the most reactive site that was found, however scarce, so a face with few such sites can seem as reactive as one with many. Steps, grain boundaries, dirt, later reactions, the precursor's decomposition in the gas and the growth of nuclei are left out, so a ratio of first steps' rates isn't a film's selectivity. This method's transition states missed our check against measurements: r²SCAN+rVV10 put 18 of 19, mostly of small molecules on silicon and metals, lower against the gas than experiments do, and was off by 0.38 eV on average (76% of their mean size, or 3.7 decades in a rate at 250 °C), and rev-vdW-DF2 by 0.30 eV (59%). A second check judged r²SCAN+rVV10's mean errors by pass marks that we fixed beforehand. Its measurements are mostly of small molecules, and its desorptions mostly of weakly bound ones, near 200 K. The 55 free-energy barriers to desorption from metals were 22% off, mostly too high, which passes, but is no better than guessing one value for all (rev-vdW-DF2 was 30% off, mostly too low, and misses). Without Au and Ag r²SCAN+rVV10's error is 32%, which would miss. The 31 on bare oxides and graphite were 18% off, which passes (rev-vdW-DF2 was 29% off, and misses). The 20 prefactors of desorption were 1.5 decades off, mostly too high, which only just passes, but is no better than guessing one value for all. The 16 free-energy barriers to a first reaction on metals were 26% off, mostly too low, which misses (rev-vdW-DF2 was 26% off, mostly too low, and misses). The 14 free-energy barriers to a layer's decomposition on metals were 51% off, mostly too high, which misses, and is no better than guessing one value for all (rev-vdW-DF2 was 50% off, and misses). The worst was four times too high, in a perfect layer that left its fragments no free site, and 3 more layers gave no value. The 10 chances that a precursor reacts at a collision were 4.2 decades off, too high in 8, which misses, and is no better than guessing one value for all (rev-vdW-DF2 was 4.0 decades off, too high in 8, and misses). About half of those references are our estimates from the dose that saturates a face, whereas the calculation is for its best site. The 12 chances that H₂ or CH₄ reacts at a collision with a metal were 1.6 decades off, too high in 12, which passes (rev-vdW-DF2 was 1.0 decades off, too high in 10, and passes). The 43 full layers' densities were 27% off, which misses. On metals the outcome was right for 42 of 43 molecules that react on heating, and 18 of 27 that leave whole, which misses. Another 5 of its slowest cases hadn't ended. No rate was checked for a precursor of Mo, Ru or Hf, on a native oxide, or for any precursor on a layer. The dried SiO₂ slab isn't in its lowest form. The values here count from the slab as it was prepared, unless they say otherwise. ", "definitions": "Energies are electronic ones, in eV, with no zero-point term. A binding energy, a top and a reaction energy count from the surface and the molecule apart, and are negative where they lie lower. A reaction's top is its highest saddle, or what stands in for one, and its products may lie higher still. Its barrier is that top above the whole molecule's bound state, as it's given. No barrier was searched between that state and the gas or a path's start, so the desorption barrier is taken as the binding's size. A reaction's values are those of the site where its path was followed, and its product may lie lower at another. A table of the fastest reaction's rates takes each method's own fastest at each temperature. A star marks what is bound to the surface, and ·H a molecule or ligand that has taken up a hydrogen.", "rates": {"about": "Rates are by transition-state theory, from each named method's energies on r²SCAN+rVV10's structures, with a value for each temperature. The spread is the range of the methods' logarithms. rev-vdW-DF2 and optB88-vdW are close kin, so their agreement shows little. Gases are ideal, with their translation, rigid rotation, symmetry number and spin. Calculated vibrations are r²SCAN+rVV10's harmonic ones, of the whole molecule and of the surface's light atoms that it engages. A small imaginary one counts as real, and any under 50 cm⁻¹ is raised to that. Estimated vibrations come from a rule of ours, which turns a gas's rigid motions into soft vibrations and is fitted to calculated ones, so their prefactors are only typical ones. On 919 calculated states, most of them outside that fit, it misses the free energy's thermal part by 12% on average (about 13-fold in a rate at 280 °C), and by far more with bulky ligands, so it's shifted to match a like calculated state where there is one. Every site is taken to cover 0.2 nm², to match the calculated one, to ignore its neighbours and to trap each molecule that strikes it while it's empty. Desorption follows from that by detailed balance. “At once” marks a constant over kT/h, about 10¹³ s⁻¹, where this theory fails and no spread is given. A reaction's rate is how fast an unreacted site is converted for good, if that were its only reaction. A product can fall back until its by-product leaves, or until a further step uses it up, which is assumed to take a second. Only the time that a site spends unreacted is counted, so a rate can exceed that step's. A reaction with no barrier, whose product lies below the bound molecule, is taken straight from the gas, with no wait as that molecule, so its rate is an upper limit. An H atom that splits off an arriving molecule on a metal is assumed not to return. The rate includes the wait for a molecule, so it can't exceed the collisions, and methods that all reach that limit may still differ on the barrier. Tunnelling, other conformers and a weakly bound molecule's free gliding are left out, so the spread isn't the whole error. These are single steps on an ideal face, and not rates of growth.", "celsius": [150, 250, 350], "pressures_Pa": {"precursor": 10, "co-reactant": 100}}, "surfaces": {"Ru(0001)": {"is": "bare Ru(0001)", "work_function_eV": {"r²SCAN+rVV10": 5.15}}, "dried SiO₂": {"is": "dried amorphous SiO₂, with strained, exposed Si and 1.4 free OH per nm²", "note": "This is one patch of 1.5 nm² of one glass, whose sites differ from each other and from other patches'. It has strained small rings, and hollows about 5 Å deep. Its two silanols are a vicinal pair, with no hydrogen bond. One top Si is strongly flattened, and may be unusually reactive.", "slab's_band_edges_from_the_vacuum_eV": {"r²SCAN+rVV10": {"highest_filled": -8.0, "lowest_empty": -2.2}, "HSE06-D3(BJ)": {"highest_filled": -8.93, "lowest_empty": -2.02}}}}, "precursor_on_the_clean_surfaces": {"Ru(0001)": {"cell": "1.01 nm², 64 atoms before the gas, 3×3 k-points and 540 eV", "doubts": ["Some of these results are doubtful; see the notes after them."], "whole_molecule": {"held_by": "9 bonds between its O and the face's Ru and 1 bond between its Ru and the face's Ru", "shortest_distances_Å": {"its O to the face's Ru": 2.13, "its Ru to the face's Ru": 2.78}, "its_most_stretched_bond": "Ru–O, by 17%", "bader_charge_of_the_bound_molecule_e": -1.9, "binding_energy_eV": {"r²SCAN+rVV10": -4.76, "rev-vdW-DF2": -4.09, "optB88-vdW": -4.15, "spread": "0.67 eV (14%)"}, "vibrations": "calculated", "desorption": {"log10_prefactor_per_second_at_250_C": 16.8, "log10_rate_constant_per_second": {"r²SCAN+rVV10": [-39.2, -28.5, -21.2], "rev-vdW-DF2": [-31.1, -21.9, -15.7], "optB88-vdW": [-31.9, -22.5, -16.2], "spread": [8.1, 6.6, 5.5]}}}, "fastest_reaction_by_r²SCAN+rVV10_at_250_C": {"equation": "RuO₄ → RuO₃* + O*", "doubts": ["Some of these results are doubtful; see the notes after them."], "sort": "scission of its Ru–O bond", "lengths_at_its_top_Å": {"Ru–O, parting": 2.31}, "bader_charge_of_the_gas's_atoms_at_its_end_e": -2.4, "barrier_eV": "Its top lies below the bound state that is given.", "top_eV": {"r²SCAN+rVV10": -5.26, "rev-vdW-DF2": -4.54, "optB88-vdW": -4.56, "spread": "0.72 eV (14%)"}, "reaction_energy_eV": {"r²SCAN+rVV10": -5.64, "rev-vdW-DF2": -4.83, "optB88-vdW": -4.86, "spread": "0.81 eV (14%)"}, "vibrations": "calculated", "notes_on_the_results": {"doubts": ["One of its bonds parts where no saddle was located, so its saddle is that of another stage.", "Its reaction energy is that of a lower form of the product, to which no way was calculated."]}}, "log10_rate_of_the_fastest_reaction_per_site_per_second": {"r²SCAN+rVV10": [4.3, 4.3, 4.2], "rev-vdW-DF2": [4.3, 4.3, 4.2], "optB88-vdW": [4.3, 4.3, 4.2], "spread": [0.0, 0.0, 0.0]}, "notes_on_the_results": {"doubts": ["The search for poses also met a reacted state (RuO₄ → RuO₂* + O* + O*) at about -6.7 eV in r²SCAN+rVV10, below the bound molecule and every product on the surface that is given. No path to it is given, so the molecule may be held more firmly than these values and rates suggest.", "One of its paths starts from a minimum at about -5.3 eV in r²SCAN+rVV10, which lies below the bound molecule but wasn't counted as whole. A molecule that settles there is held more firmly, and may face higher barriers, than is given."]}}, "dried SiO₂": {"cell": "1.45 nm², 95 atoms before the gas, 1×1 k-points and 540 eV", "whole_molecule": {"held_by": "1 bond between its O and the face's Si and 1 bond between its Ru and the face's O", "shortest_distances_Å": {"its O to the face's Si": 1.75, "its Ru to the face's O": 2.29}, "its_most_stretched_bond": "Ru–O, by 7%", "bader_charge_of_the_bound_molecule_e": -0.19, "binding_energy_eV": {"rev-vdW-DF2": -0.64, "optB88-vdW": -0.8, "HSE06-D3(BJ)": -0.73}, "vibrations": "calculated", "desorption": {"log10_prefactor_per_second_at_250_C": 16.7, "log10_rate_constant_per_second": {"rev-vdW-DF2": [10.3, 11.6, 12.4], "optB88-vdW": [8.4, 10.0, 11.1], "HSE06-D3(BJ)": [9.3, 10.7, 11.7]}}}, "fastest_reaction_by_r²SCAN+rVV10_at_250_C": {"equation": "RuO₄ → RuO₄*, with its Ru=O added across a bond of the face's Si, which opens", "doubts": ["Some of these results are doubtful; see the notes after them."], "sort": "addition of its Ru=O across a bond of the face's Si", "bader_charge_of_the_gas's_atoms_at_its_end_e": -0.37, "reaction_energy_eV": {"r²SCAN+rVV10": -1.03, "rev-vdW-DF2": -0.73, "optB88-vdW": -0.93, "HSE06-D3(BJ)": -0.92, "spread": "0.30 eV (29%)"}, "vibrations": "calculated", "notes_on_the_results": {"doubts": ["No barrier was found on the path to its product. By r²SCAN+rVV10 at 250 °C its product mostly falls back, so its rate rests on the assumed further step, and would be higher if that is quicker."]}}, "log10_rate_of_the_fastest_reaction_per_site_per_second": {"r²SCAN+rVV10": [-1.8, -4.0, -5.4], "rev-vdW-DF2": [-5.3, -6.8, -7.8], "optB88-vdW": [-2.9, -4.9, -6.2], "HSE06-D3(BJ)": [-0.1, -2.6, -4.3], "spread": [5.2, 4.2, 3.5]}, "other_reactions": [{"equation": "RuO₄ → RuO₃* + O*, opening one of the face's Si–O bonds", "doubts": ["Some of these results are doubtful; see the notes after them."], "r²SCAN+rVV10": {"top_eV": -0.25, "reaction_energy_eV": -0.79}, "notes_on_the_results": {"doubts": ["At 250 °C its product mostly falls back.", "Its top has no imaginary vibration among the atoms that were moved, so it's very flat, or needs more of the face to move.", "One of its bonds parts where no saddle was located, so its saddle is that of another stage.", "Its reaction energy is that of a lower form of the product, to which no way was calculated."]}}, {"equation": "O–H* + RuO₄ → O–RuO₃(OH)*", "r²SCAN+rVV10": {"top_eV": 0.61, "reaction_energy_eV": 0.38}, "notes_on_the_results": {"doubts": ["At 250 °C its product mostly falls back."]}}]}}, "co_reactant_on_the_clean_surface": {"Ru(0001)": {"cell": "1.01 nm², 64 atoms before the gas, 3×3 k-points and 510 eV", "doubts": ["Some of these results are doubtful; see the notes after them."], "whole_molecule": {"held_by": "2 bonds between its H and the face's Ru", "shortest_distances_Å": {"its H to the face's Ru": 1.7}, "its_most_stretched_bond": "H–H, by 28%", "bader_charge_of_the_bound_molecule_e": -0.07, "binding_energy_eV": {"r²SCAN+rVV10": -0.68, "rev-vdW-DF2": -0.51, "optB88-vdW": -0.43, "spread": "0.25 eV (37%)"}, "vibrations": "calculated", "desorption": {"log10_prefactor_per_second_at_250_C": 14.7, "log10_rate_constant_per_second": {"r²SCAN+rVV10": [7.1, 8.5, 9.5], "rev-vdW-DF2": [9.1, 10.2, 10.9], "optB88-vdW": [10.1, 11.0, 11.6], "spread": [3.0, 2.5, 2.1]}}}, "fastest_reaction_by_r²SCAN+rVV10_at_250_C": {"equation": "H₂ → H* + H*", "doubts": ["Some of these results are doubtful; see the notes after them."], "sort": "scission of its H–H bond", "lengths_at_its_top_Å": {"H–H, parting": 1.17}, "bader_charge_of_the_gas's_atoms_at_its_end_e": -0.56, "barrier_eV": {"r²SCAN+rVV10": 0.02, "rev-vdW-DF2": 0.03, "optB88-vdW": 0.04, "spread": "0.02 eV"}, "top_eV": {"r²SCAN+rVV10": -0.66, "rev-vdW-DF2": -0.48, "optB88-vdW": -0.38, "spread": "0.28 eV (42%)"}, "reaction_energy_eV": {"r²SCAN+rVV10": -1.38, "rev-vdW-DF2": -1.17, "optB88-vdW": -1.04, "spread": "0.34 eV (25%)"}, "vibrations": "calculated", "notes_on_the_results": {"doubts": ["By r²SCAN+rVV10 at 250 °C its H could return within a second, so its rate holds only if that H is carried off."]}}, "log10_rate_of_the_fastest_reaction_per_site_per_second": {"r²SCAN+rVV10": [6.3, 6.2, 6.2], "rev-vdW-DF2": [6.3, 6.2, 6.2], "optB88-vdW": [6.3, 6.2, 6.2], "spread": [0.0, 0.0, 0.0]}, "notes_on_the_results": {"doubts": ["The bound molecule has a bond far longer than in the gas (H–H, by 28%), so it's only loosely called whole."]}}}, "comparison": {"about": "These are calculated steps on ideal slabs, and no forecast of whether or where a film grows, even where the methods agree. A rule that we built on such steps called 22 of 50 published cases of selective deposition rightly (44%), where always saying “no selectivity” gets 25. What follows comes from the same states as the rates above. The precursor's uptake is how often an empty site gains it for at least a second. Where the bound molecule stays that long, every collision is assumed to count, less any that a calculated saddle before that state turns back. Otherwise it's the collisions times the chance of its likeliest reaction that leaves its central atom there. It has a range where a product can fall back or carry that atom off, or where the whole molecule, if it ignored its neighbours, would fill most sites but leaves within a second, as the further step that uses that state up takes a second or no time. Where r²SCAN+rVV10 has a by-product leave within that second, its calculated exit is the further step, and gives no range.", "log10_of_the_precursor's_uptake_on_Ru(0001)_over_that_on_dried SiO₂": {"r²SCAN+rVV10": ["0.0 to 6.1", "0.0 to 8.2", "0.0 to 9.6"], "rev-vdW-DF2": ["0.0 to 9.6", "0.0 to 11.0", "0.0 to 12.0"], "optB88-vdW": ["0.0 to 7.2", "0.0 to 9.1", "0.0 to 10.4"], "spread": [3.5, 2.8, 2.4]}, "at_250_C": "By r²SCAN+rVV10, on Ru(0001) the precursor binds by 4.8 eV and stays, and is assumed to be taken up at every collision, which is an upper limit, as any barrier on its way in is left out. On dried SiO₂ the precursor is taken up by reacting (RuO₄ → RuO₄*, with its Ru=O added across a bond of the face's Si, which opens), at about 10^-4 s⁻¹, or at about 10^4 s⁻¹ if that product, which can fall back, is used up at once. On dried SiO₂ DFT didn't search for a barrier on the way to that path's start, so the rate may be too high. Its calculated uptake is left undecided between the two by all 3 methods."}}